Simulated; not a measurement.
{"formula": "AgRuF5", "space_group": "C2/c", "property": "surface energy and band edges", "of": {"face": "(1 1 0)", "termination": "Ag, with F at 1.05 Å beneath it as cut"}, "method": {"name": "r²SCAN on a slab", "program": "dft"}, "notes": ["The cut isn't flat, but goes round some atoms.", "The cut breaks 19.6 Ag–F (2.40 to 2.59 Å) bonds per nm², for the two new faces together.", "The slab is bare and stoichiometric. A learned potential (PET-OMat) chose its cut and starting positions, from which r²SCAN relaxed it, with its middle held.", "The remaining notes are on the crystal's structure and ground state.", "r²SCAN can choose the wrong magnetic order, or give one to a crystal that really has none."], "caution": "Some of these results are doubtful; see the notes after them.", "structure": {"cell": {"a": 9.015, "b": 6.755, "c": 7.583, "beta": 111.43}, "sites": [["Ag", "4e", 0, 0.4711, 0.25], ["Ru", "4a", 0, 0, 0], ["F", "4e", 0, 0.0874, 0.25], ["F", "8f", 0.0519, 0.2776, 0.9847], ["F", "8f", 0.2158, 0.0645, 0.6117]], "relaxed_in": "r²SCAN", "starting_structure": "a calculated one from the Alexandria database", "slab": {"atoms": 42, "thickness_A": 15.8, "surface_cell": {"a": 5.63, "b": 7.58, "gamma": 73.0}}}, "values": {"surface_energy_J_per_m2": null, "ionisation_energy_eV": null, "electron_affinity_eV": null}, "ground_state": {"method": "r²SCAN", "program": "dft", "energy_above_hull_meV_per_atom": 15, "magnetic_order": "antiferromagnetic"}, "notes_on_the_results": {"notes": ["More than 3.5 Å below the face, neighbouring atoms move 0.6 Å against each other as the slab relaxes, so it may no longer be a piece of this crystal. So its figures are unreliable, and none is given as a value.", "The remaining notes are on the crystal's structure and ground state.", "The crystal lies 15 meV per atom above another structure of this formula, one built by analogy with a form of AgGeF₅, in space group C2/c too but with its atoms arranged differently.", "Without a U, the gap in r²SCAN of a compound with moments on an open d shell can be several times too narrow.", "The ground state leaves out spin–orbit coupling, which is strong on Ru, and can change or remove the moments, and with them the order and any gap."], "on_the_method": {"known_error": "None applies, since it gives no value."}}, "run_times": {"this_property": ["The learned potential PET-OMat, first guess at the structure, which DFT may not use (14 atoms): 14 s on 4 vCPUs (AMD EPYC).", "The learned potential PET-OMat, screening and relaxations of candidate slabs, 4 runs: from 3.3 min (at most 96 atoms, 1 face) to 11 min (at most 96 atoms, 15 faces) on 16 vCPUs (AMD EPYC), summing to 24 min.", "r²SCAN relaxation in a fixed cell, 7 runs (12 k-points, spin-polarised, cell with vacuum): from 41 s (28 atoms, 5 steps) to 4.7 min (70 atoms, 9 steps) on 16 vCPUs (AMD EPYC), summing to 16 min.", "r²SCAN single point, 12 runs (spin-polarised): from 15 s (14 atoms, 160 k-points) to 4.0 min (70 atoms, 20 k-points, cell with vacuum) on 16 vCPUs (AMD EPYC), summing to 14 min.", "r²SCAN single point with band energies, 4 runs (spin-polarised): from 12 s (14 atoms, 100 k-points, bands at 1 k-point) to 4.7 min (70 atoms, 20 k-points, bands at 20 k-points, cell with vacuum) on 16 vCPUs (AMD EPYC), summing to 8.3 min.", "r²SCAN single point with band energies (14 atoms, 45 k-points, bands at 1 k-point, spin-polarised): 16 s on 4 vCPUs (AMD EPYC).", "HSE06 single point with band energies (14 atoms, 45 k-points, bands at 5 k-points, spin-polarised): 55 s on 16 vCPUs (AMD EPYC).", "HSE06 single point (42 atoms, 6 k-points, spin-polarised, cell with vacuum): 3.3 min on 16 vCPUs (AMD EPYC).", "Together these used 18 vCPU-hours.", "These runs were for 4 cuts of its faces together."]}}